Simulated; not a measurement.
{"formula": "Ca2AuIn", "space_group": "P4/mmm", "property": "orbital make-up of the electronic states", "method": {"name": "r²SCAN, with Löwdin's projections of the states", "program": "our DFT code", "known_error": "In our tests on 61 crystals, our DFT code and VASP agreed within 0.05 eV on a centre and 1 point on a share nine times in ten, but another choice of orbitals often changes a share by 10 to 60% of itself, and typically moves a centre by 0.1 eV, or by 0.3 for an early metal's d and 0.7 for a metal's p."}, "notes": ["Our DFT code projects the states on free atoms' orbitals, made orthogonal by Löwdin's method, and our own script averages over energy, so counts and shares are approximate.", "A shell's centre is the mean energy of the middle 80% of its filled states, over all its element's atoms, and its marks are the means around their 10% and 90% points. Its count includes its share of the bonds, so a formally empty shell has one too.", "Energies are from the Fermi level, and states are counted down to −12 eV, or −17 for In 5s and In 5p. A shell may have gaps between its marks, so its centre is a mean and needn't be a level. Weight in a distant band can pull a mark far out, and the centre too.", "Densities of states are of both spins, and are converged to about 5%, except beside narrow peaks and in dips. Those at the Fermi level are averaged over about 0.1 eV, so beside a steep edge they take in its tail.", "The rest of the states lies in shells that aren't named, such as most elements' outer s, or in no orbital, as between the atoms. Most metals' empty p shells aren't projected on, so their neighbours' counts and shares take in part of that weight.", "The empty d shell of Ca is projected on for the shares, and not for the counts.", "The d shell of Ca is wide enough to take in part of the neighbours' states, so its weight at the Fermi level can be too high.", "These states are calculated without spin–orbit coupling, which would split Au 5d and In 5p."], "values": {"filled_shells": {"Au 5d": {"electrons_per_atom": 9.8, "centre_eV": -4.62, "lower_mark_eV": -5.1, "upper_mark_eV": -4.1}, "In 5s": {"electrons_per_atom": 1.5, "centre_eV": -5.12, "lower_mark_eV": -6.8, "upper_mark_eV": -2.4}, "In 5p": {"electrons_per_atom": 2.8, "centre_eV": -1.46, "lower_mark_eV": -4.7, "upper_mark_eV": -0.3}}, "states_at_the_fermi_level_per_eV_per_atom": 0.57, "mean_states_per_eV_per_atom_in_ranges_from_the_fermi_level": {"−1.5 to 0 eV": 0.51, "−0.3 to 0 eV": 0.58, "0 to 0.3 eV": 0.54, "0 to 1.5 eV": 0.44}, "shares_at_the_fermi_level_percent": {"Ca 3d": 42, "In 5p": 32, "Au 5d": 3, "In 5s": 2, "the rest": 21}, "states_at_the_fermi_level_per_eV_per_atom_of_its_element": {"Ca 3d": 0.48, "Au 5d": 0.057, "In 5s": 0.052, "In 5p": 0.73}}, "structure": {"cell": {"a": 3.602, "c": 7.98}, "sites": [["Ca", "2g", 0, 0, 0.2258], ["Au", "1c", 0.5, 0.5, 0], ["In", "1d", 0.5, 0.5, 0.5]], "relaxed_in": "r²SCAN", "starting_structure": "a calculated one, made by putting other elements into a structure from the Materials Project or the Crystallography Open Database and relaxing it with the learned potential PET-OMat"}, "ground_state": {"method": "r²SCAN", "program": "our DFT code", "energy_above_hull_meV_per_atom": 30, "magnetic_order": "none"}, "notes_on_the_results": {"notes": ["Within 1.5 eV of the Fermi level the density of states, per eV and atom and averaged over about 0.1 eV, is highest (0.66) at −0.75 eV. Within 1.5 eV of the Fermi level it is lowest (0.29) at the lower end of that range."]}, "run_times": {"this_property": ["Our DFT code, r²SCAN single point with density of states, 2 runs (4 atoms, 500 k-points, 2,916-point k-mesh for the density of states): 22 s each on 4 vCPUs (AMD EPYC).", "Of these, the runs added for the analysis of the shells (methods run: r²SCAN) used 88 vCPU-seconds.", "Of these, the runs added for the analysis of the Fermi level (methods run: r²SCAN) used 88 vCPU-seconds.", "A calculation may also rest on runs that weren't added for it."]}}